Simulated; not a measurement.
{"formula": "CrCuAu6", "space_group": "P4/mmm", "property": "Mössbauer parameters", "of": {"nucleus": "197Au"}, "method": {"name": "r²SCAN", "program": "dft", "known_error": "Those of linear gold(I) were 11 to 38% too small, and those of square-planar gold(III) up to 1.9 mm/s off, most of all where the measured one is near zero. These runs use the DFT code's usual PAW data, as the ground state did."}, "notes": ["The hyperfine field rests on the calculated magnetic order, leaves out its orbital and dipolar parts, which can be as large, and isn't given as a value. It has hardly been tested at this nucleus, and may be several times off.", "Spin–orbit coupling is left out, which can move the gradients at and beside Au. In our tests it moved some heavy elements' by next to nothing, and Bi's in Bi₂Se₃ by over half.", "The gradients are those of the magnetic state, whose order, uneven filling of the orbitals or slight distortion can give a site a gradient or an asymmetry that the structure's symmetry forbids.", "The remaining notes are on the crystal's structure and ground state.", "r²SCAN puts the magnetic metals Cr, Fe and Co too low in energy beside many of their compounds, so one that has been made can seem unstable, most of all where that element is among its competing phases.", "r²SCAN can give a metal moments that are too large, or that the real one lacks, and can choose the wrong order."], "structure": {"cell": {"a": 4.078, "c": 7.98}, "sites": [["Cr", "1a", 0, 0, 0], ["Cu", "1b", 0, 0, 0.5], ["Au", "1c", 0.5, 0.5, 0], ["Au", "1d", 0.5, 0.5, 0.5], ["Au", "4i", 0, 0.5, 0.2545]], "relaxed_in": "r²SCAN", "starting_structure": "a calculated one from the Alexandria database"}, "values": {"sites": {"Au1": {"isomer_shift_mm_per_s": null, "quadrupole_splitting_mm_per_s": -0.35, "Vzz_1e21_V_per_m2": -3.32, "asymmetry": 0, "Vzz_axis": "along c", "contact_hyperfine_field_T": null}, "Au2": {"isomer_shift_mm_per_s": null, "quadrupole_splitting_mm_per_s": -0.35, "Vzz_1e21_V_per_m2": -3.32, "asymmetry": 0, "Vzz_axis": "along c", "contact_hyperfine_field_T": null}, "Au3": {"isomer_shift_mm_per_s": null, "quadrupole_splitting_mm_per_s": -0.43, "Vzz_1e21_V_per_m2": -4.02, "asymmetry": 0.04, "Vzz_axis": "at right angles to c", "contact_hyperfine_field_T": null}}}, "ground_state": {"method": "r²SCAN", "program": "dft", "energy_above_hull_meV_per_atom": 29, "magnetic_order": "ferromagnetic"}, "notes_on_the_results": {"notes": ["The parameters are for atoms at rest. Velocities are for the γ ray of 77.3 keV. The splitting has the sign of eQVzz, for the ground level's tabulated quadrupole moment Q of +547 mb (Stone, IAEA, INDC(NDS)-0833, 2021). A site's number counts its element's sites in the structure's order.", "At Au1 the isomer shift comes out as +0.87 mm/s.", "At Au1 the calculation gives a contact hyperfine field of −61.2 T, counted as positive along the crystal's net spin moment.", "At Au2 the isomer shift comes out as +0.24 mm/s.", "At Au2 the calculation gives a contact hyperfine field of +28.2 T, counted as positive along the crystal's net spin moment.", "At Au3 the isomer shift comes out as +0.61 mm/s.", "At Au3 the calculation gives a contact hyperfine field of −24.5 T, counted as positive along the crystal's net spin moment.", "By Löwdin's projections in the DFT code, Au1's d orbitals hold 9.73 electrons, and dxy + dx²−y² − (dxz + dyz)/2 − dz² is 0.00, with z along the axis of Vzz; Au2's d orbitals hold 9.76 electrons, and dxy + dx²−y² − (dxz + dyz)/2 − dz² is +0.01, with z along the axis of Vzz; Au3's d orbitals hold 9.75 electrons, and dxy + dx²−y² − (dxz + dyz)/2 − dz² is +0.01, with z along the axis of Vzz. These counts move charge from anions to cations, so they compare only between sites with like neighbours, and to about 0.03 electron. A positive imbalance makes Vzz more positive, but uneven p orbitals, which aren't counted, often outweigh it.", "The isomer shift is against a source in Pt, from the density at the nucleus by a straight line that is fitted to the measured shifts of 12 sites. It misses those by nearly a fifth of their range, so the shift isn't given as a value."]}, "run_times": {"this_property": ["r²SCAN single point with electric field gradients (8 atoms, 2,800 k-points, spin-polarised): 85 s on 16 vCPUs (Intel Xeon).", "r²SCAN single point with electric field gradients on a coarser k-mesh as a check (8 atoms, 1,440 k-points, spin-polarised): 88 s on 4 vCPUs (Intel Xeon).", "r²SCAN single point (8 atoms, 648 k-points, spin-polarised): 82 s on 4 vCPUs (AMD EPYC).", "Together these used 34 vCPU-minutes."]}}